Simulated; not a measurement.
{"formula": "Pt2Sn", "space_group": "Pnma", "property": "optical response and colour of a metal", "method": {"name": "r²SCAN", "program": "dft", "known_error": "In our tests on 21 metals, its reflectance near 633 nm missed the measured one by 4 percentage points in the median, but by 19 to 28 in copper, TiN and AuAl₂, and in an earlier test by 38 in VN."}, "notes": ["The spectrum is that of independent particles, without local fields or spin–orbit coupling. The free electrons' damping isn't calculated, but taken as 0.1 eV. The transitions between bands are smeared by 0.1 eV, and their lifetimes, which would smooth peaks and dips, are left out.", "A reflectance is a flat surface's at normal incidence, and the colour is that of its mirror reflection in daylight. They and ε are means over polarisations. The film is free-standing and has that mean ε, and the sunlight is AM1.5G. The sphere is far smaller than the wavelength, and a value for a range is a mean over photon energy.", "The lowest plasmon is taken as the first energy at which ε₁ rises through zero with an ε₂ under 2, or under 5 if that zero is sharp."], "caution": "The crystal's structure or ground state is in some doubt; see the notes after the results.", "values": {"unscreened_plasma_energy_of_free_electrons_eV": 4.73, "least_unscreened_plasma_energy_over_polarisations_eV": 4.32, "polarisation_of_plasmon_and_onset": "along c", "lowest_plasmon_eV": null, "interband_onset_eV": null, "reflectance_percent": {"450 nm": 50, "550 nm": 50, "633 nm": 54, "650 nm": 56}, "permittivity_at_633_nm": {"ε1": -1.9, "ε2": 18}, "interband_ε2": {"0.5 eV": 53, "0.75 eV": 43, "1 eV": 30, "1.25 eV": 33, "1.5 eV": 28, "2 eV": 17, "3 eV": 14, "5 eV": 9.2}, "plasmonic_quality_−ε1/ε2_at_633_nm": 0.1, "colour_CIELAB": {"L*": 77, "a*": 1, "b*": 1, "C*": 2}, "sunlight_absorbed_by_an_opaque_piece_percent": 41, "daylight_through_a_10_nm_film_percent": 25, "width_of_hyperbolic_range_eV": 0.0, "absorption_of_a_small_sphere_in_water_um2_per_um3": {"400 to 700 nm": 15, "700 to 1350 nm": 4.8}, "mean_interband_ε2_from_800_to_2500_nm": 36}, "structure": {"cell": {"a": 6.428, "b": 3.721, "c": 8.755}, "sites": [["Pt", "4c", 0.0884, 0.25, 0.1977], ["Pt", "4c", 0.1116, 0.25, 0.5954], ["Sn", "4c", 0.1955, 0.25, 0.9022]], "relaxed_in": "r²SCAN", "starting_structure": "a calculated one from the Alexandria database"}, "ground_state": {"method": "r²SCAN", "program": "dft", "energy_above_hull_meV_per_atom": 73, "magnetic_order": "none"}, "notes_on_the_results": {"notes": ["The free electrons' plasma energy is 4.73 eV (4.5 along a, 4.3 along b and 5.3 along c). The plasmon is given for light polarised along c, where the crystal conducts best. That polarisation's ε₁ first rises through zero at 2.16 eV, but with an ε₂ of 14 that is too damped to count as a plasmon. That polarisation has no plasmon up to 24 eV.", "For light polarised along c, the ε₂ of the transitions between bands is already over 1 at 0.3 eV, the lowest energy that is looked at, so no onset is given.", "At 633 nm, by axis, ε is 0.11 + 22i along a, −2.6 + 18i along b and −3.2 + 15i along c.", "The absorption of a small sphere of it in water has no strong, clear peak between 0.5 and 5 eV, but rises to 49 μm² per μm³ by 5 eV. The sphere's plasmon needs ε₁ near −3.5 and a small ε₂.", "From 3.77 eV to 5.56 eV, ε₁ is negative for one polarisation and positive for another, and that is the widest of several such stretches. But to count as hyperbolic it has to be larger in size than ε₂ in both, and no such range is 0.05 eV wide. Within that stretch it comes nearest at 5.12 eV, where ε is 0.68 + 9.0i along a, 1.7 + 9.2i along b and −1.1 + 9.2i along c.", "The remaining notes are on the crystal's structure and ground state.", "Another structure of this formula, one built by analogy with a form of Pt₂Si, in space group I4/mmm, lies 15 meV per atom below the crystal."]}, "run_times": {"this_property": ["r²SCAN single point with independent-particle optics (12 atoms, 288 k-points, 144-point k-mesh for the optics, 204 bands, k·p interpolation between the k-points): 3.9 min on 4 vCPUs (Intel Xeon)."]}}